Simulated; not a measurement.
{"formula": "IrCu2Al4", "space_group": "Cmmm", "property": "optical response and colour of a metal", "method": {"name": "r²SCAN", "program": "dft", "known_error": "In our tests on 21 metals, its reflectance near 633 nm missed the measured one by 4 percentage points in the median, but by 19 to 28 in copper, TiN and AuAl₂, and in an earlier test by 38 in VN."}, "notes": ["The spectrum is that of independent particles, without local fields or spin–orbit coupling. The free electrons' damping isn't calculated, but taken as 0.1 eV. The transitions between bands are smeared by 0.1 eV, and their lifetimes, which would smooth peaks and dips, are left out.", "A reflectance is a flat surface's at normal incidence, and the colour is that of its mirror reflection in daylight. They and ε are means over polarisations. The film is free-standing and has that mean ε, and the sunlight is AM1.5G. The sphere is far smaller than the wavelength, and a value for a range is a mean over photon energy. The dip is the lowest clear local minimum from 390 to 750 nm, and its place is only rough.", "r²SCAN puts the filled d bands of Cu too high, so any transitions from them begin too low, in a true metal by some tenths of an eV.", "The lowest plasmon is taken as the first energy at which ε₁ rises through zero with an ε₂ under 2, or under 5 if that zero is sharp. The strongest peak of energy loss can lie far higher. Over 8 eV ε₁ often grazes zero, so the plasmon can be many eV wide, and another zero could have counted. Its energy hasn't been tested against measurement."], "structure": {"cell": {"a": 6.091, "b": 8.085, "c": 4.073}, "sites": [["Ir", "2a", 0, 0, 0], ["Cu", "4j", 0, 0.2382, 0.5], ["Al", "4e", 0.25, 0.25, 0], ["Al", "4h", 0.2742, 0, 0.5]], "relaxed_in": "r²SCAN", "starting_structure": "a calculated one from the Alexandria database"}, "values": {"unscreened_plasma_energy_of_free_electrons_eV": 5.07, "least_unscreened_plasma_energy_over_polarisations_eV": 4.7, "polarisation_of_plasmon_and_onset": "along a", "lowest_plasmon_eV": 18.37, "interband_onset_eV": null, "reflectance_percent": {"450 nm": 52, "550 nm": 47, "633 nm": 45, "650 nm": 45}, "permittivity_at_633_nm": {"ε1": 7.5, "ε2": 15}, "dip_in_reflectance": {"wavelength_nm": 670, "reflectance_percent": 44}, "interband_ε2": {"0.5 eV": 16, "0.75 eV": 13, "1 eV": 13, "1.25 eV": 17, "1.5 eV": 17, "2 eV": 15, "3 eV": 18, "5 eV": 9.1}, "colour_CIELAB": {"L*": 74, "a*": 0, "b*": -5, "C*": 5}, "sunlight_absorbed_by_an_opaque_piece_percent": 48, "daylight_through_a_10_nm_film_percent": 26, "width_of_hyperbolic_range_eV": 0.0, "absorption_of_a_small_sphere_in_water_um2_per_um3": {"400 to 700 nm": 11, "700 to 1350 nm": 7.3}, "mean_interband_ε2_from_800_to_2500_nm": 15}, "ground_state": {"method": "r²SCAN", "program": "dft", "energy_above_hull_meV_per_atom": 0, "magnetic_order": "none"}, "notes_on_the_results": {"notes": ["The free electrons' plasma energy is 5.07 eV (5.5 along a, 4.7 along b and 5.0 along c). The plasmon is given for light polarised along a, where the crystal conducts best. That polarisation's ε₁ first rises through zero at 1.12 eV, but with an ε₂ of 21 that is too damped to count as a plasmon. The lowest zero that is sharp, or has little loss, is the plasmon at 18.37 eV.", "Up to 8 eV, the mean ε₂ of the transitions between bands has local peaks of 17 at 1.4 eV and 21 at 2.7 eV. For light polarised along a, the ε₂ of the transitions between bands is already over 1 at 0.3 eV, the lowest energy that is looked at, so no onset is given. A clear window, in which it stays under 1 just above the plasmon, is looked for only where the plasmon lies under 5 eV.", "At 633 nm, by axis, ε is 3.4 + 21i along a, 12 + 9.6i along b and 7.0 + 16i along c. Depending on the polarisation, it reflects 52% along a, 38% along b and 45% along c, a contrast of 14 points.", "The absorption of a small sphere of it in water has no strong, clear peak between 0.5 and 5 eV, but rises to 55 μm² per μm³ by 5 eV. The sphere's plasmon needs ε₁ near −3.5 and a small ε₂.", "From 2.74 eV to 5.26 eV, ε₁ is negative for one polarisation and positive for another, and that is the widest of several such stretches. But to count as hyperbolic it has to be larger in size than ε₂ in both, and no such range is 0.05 eV wide. Within that stretch it comes nearest at 3.37 eV, where ε is −1.9 + 14i along a, −0.88 + 19i along b and 1.6 + 12i along c."]}, "run_times": {"this_property": ["r²SCAN single point with independent-particle optics (7 atoms, 588 k-points, 37 empty bands): 9.0 min on 4 vCPUs (AMD EPYC)."]}}